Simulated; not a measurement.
{"formula": "Mg3CuGa12", "space_group": "P4/mmm", "property": "optical response and colour of a metal", "method": {"name": "r²SCAN", "program": "dft", "known_error": "In our tests on 21 metals, its reflectance near 633 nm missed the measured one by 4 percentage points in the median, but by 19 to 28 in copper, TiN and AuAl₂, and in an earlier test by 38 in VN."}, "notes": ["The spectrum is that of independent particles, without local fields or spin–orbit coupling. The free electrons' damping isn't calculated, but taken as 0.1 eV. The transitions between bands are smeared by 0.1 eV, and their lifetimes, which would smooth peaks and dips, are left out.", "A reflectance is a flat surface's at normal incidence, and the colour is that of its mirror reflection in daylight. They and ε are means over polarisations. The film is free-standing and has that mean ε, and the sunlight is AM1.5G. The sphere is far smaller than the wavelength, and a value for a range is a mean over photon energy.", "The lowest plasmon is taken as the first energy at which ε₁ rises through zero with an ε₂ under 2, or under 5 if that zero is sharp. The strongest peak of energy loss can lie far higher. Over 8 eV ε₁ often grazes zero, so the plasmon can be many eV wide, and another zero could have counted. Its energy hasn't been tested against measurement."], "structure": {"cell": {"a": 4.093, "c": 16.462}, "sites": [["Mg", "1a", 0, 0, 0], ["Mg", "2g", 0, 0, 0.2571], ["Cu", "1b", 0, 0, 0.5], ["Ga", "1c", 0.5, 0.5, 0], ["Ga", "1d", 0.5, 0.5, 0.5], ["Ga", "2h", 0.5, 0.5, 0.2539], ["Ga", "4i", 0, 0.5, 0.1282], ["Ga", "4i", 0, 0.5, 0.3865]], "relaxed_in": "r²SCAN", "starting_structure": "a calculated one from the Alexandria database"}, "values": {"unscreened_plasma_energy_of_free_electrons_eV": 8.75, "least_unscreened_plasma_energy_over_polarisations_eV": 7.96, "polarisation_of_plasmon_and_onset": "across c", "lowest_plasmon_eV": 13.75, "interband_onset_eV": null, "reflectance_percent": {"450 nm": 86, "550 nm": 86, "633 nm": 89, "650 nm": 90}, "permittivity_at_633_nm": {"ε1": -45, "ε2": 19}, "interband_ε2": {"0.5 eV": 142, "0.75 eV": 161, "1 eV": 115, "1.25 eV": 69, "1.5 eV": 39, "2 eV": 17, "3 eV": 8.1, "5 eV": 2.3}, "plasmonic_quality_−ε1/ε2_at_633_nm": 2.4, "colour_CIELAB": {"L*": 95, "a*": 2, "b*": 0, "C*": 2}, "sunlight_absorbed_by_an_opaque_piece_percent": 12, "daylight_through_a_10_nm_film_percent": 11, "width_of_hyperbolic_range_eV": 0.0, "absorption_of_a_small_sphere_in_water_um2_per_um3": {"400 to 700 nm": 4.1, "700 to 1350 nm": 0.82}, "mean_interband_ε2_from_800_to_2500_nm": 106}, "ground_state": {"method": "r²SCAN", "program": "dft", "energy_above_hull_meV_per_atom": 110, "magnetic_order": "none"}, "notes_on_the_results": {"notes": ["The free electrons' plasma energy is 8.75 eV (9.1 across c and 8.0 along c). The plasmon is given for light polarised across c, where the crystal conducts best. With the transitions between bands, the lowest plasmon lies at 13.75 eV, where that polarisation's ε₁ rises through zero and ε₂, with the free electrons' part, is 0.09.", "For light polarised across c, the ε₂ of the transitions between bands is already over 1 at 0.3 eV, the lowest energy that is looked at, so no onset is given. A clear window, in which it stays under 1 just above the plasmon, is looked for only where the plasmon lies under 5 eV.", "The absorption of a small sphere of it in water has no strong, clear peak between 0.5 and 5 eV, but rises to 46 μm² per μm³ by 5 eV. The sphere's plasmon needs ε₁ near −3.5 and a small ε₂."]}, "run_times": {"this_property": ["r²SCAN single point with independent-particle optics (16 atoms, 256 k-points, 128-point k-mesh for the optics, 189 bands, k·p interpolation between the k-points): 4.1 min on 4 vCPUs (Intel Xeon)."]}}